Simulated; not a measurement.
{"formula": "Ba8RhIr2", "space_group": "C2/m", "property": "orbital make-up of the electronic states", "method": {"name": "r²SCAN+rVV10, with Löwdin's projections of the states", "program": "our DFT code", "known_error": "In our tests on 61 crystals, our DFT code and VASP agreed within 0.05 eV on a centre and 1 point on a share nine times in ten, but another choice of orbitals often changes a share by 10 to 60% of itself, and typically moves a centre by 0.1 eV, or by 0.3 for an early metal's d and 0.7 for a metal's p."}, "notes": ["Our DFT code projects the states on free atoms' orbitals, made orthogonal by Löwdin's method, and our own script averages over energy, so counts and shares are approximate.", "The values leave out spin–orbit coupling."], "caution": "Some of these results are doubtful; see the notes after them.", "values": {"filled_shells": null, "shares_at_the_fermi_level_percent": null}, "structure": {"cell": {"a": 14.428, "b": 9.089, "c": 7.594, "beta": 93.07}, "sites": [["Ba", "4i", 0.1353, 0, 0.2981], ["Ba", "4i", 0.3842, 0, 0.705], ["Ba", "8j", 0.1332, 0.2315, 0.8334], ["Rh", "2a", 0, 0, 0], ["Ir", "4i", 0.2727, 0, 0.9895]], "relaxed_in": "r²SCAN+rVV10", "starting_structure": "a calculated one from the Alexandria database"}, "ground_state": {"method": "r²SCAN+rVV10", "program": "our DFT code", "energy_above_hull_meV_per_atom": 71, "magnetic_order": "ferromagnetic", "kind_of_order_is_decided_in_this_method": false}, "notes_on_the_results": {"notes": ["A run for this analysis departs from the ground state's: a moment differs by 0.71 μB. So one of the two isn't converged, or they are in different states. For that reason its figures, which follow, don't count as the crystal's values. Filled states per atom, of the shells that this analysis covers, with their centre, and in brackets their mean energies around the 10% and the 90% mark: Ba 5p, 6.0 electrons at −13.89 eV (−14.38 to −13.47); Rh 4d, 9.1 electrons at −1.58 eV (−2.05 to −1.21); Ir 5d, 8.8 electrons at −1.83 eV (−2.21 to −1.37). Energies are from the Fermi level, and states are counted down to −12 eV, or −17 for Ba 5p. A shell may have gaps between its marks, and a little weight in a distant band can pull either one far out.", "A run for this analysis departs from the ground state's: a moment differs by 0.71 μB. So one of the two isn't converged, or they are in different states. For that reason its figures, which follow, don't count as the crystal's values. States at the Fermi level, per eV and per atom of each element: Ba 5d 0.595, Rh 4d 0.246 and Ir 5d 0.153. So the states there are 64% Ba 5d, 3% Rh 4d, 4% Ir 5d and 29% in other orbitals. The d shell of Ba is wide enough to take in part of its neighbours' states, so its share can be too high. All the states, of both spins, per eV and atom: 0.682 at the Fermi level. Below it they average 0.838 over 0.3 eV and 0.894 over 1.5 eV, and above it 0.646 and 0.956. Within 1.5 eV of the Fermi level, and averaged over about 0.1 eV, that density is highest (2.87) at the lower end of that range. It is lowest (0.33) at −0.85 eV.", "The remaining notes are on the crystal's structure and ground state.", "The magnetic order is undecided, since no order with opposed spins was tried. DFT often gives a metal weak moments that the real one lacks, so this one's may not be real."]}, "run_times": {"this_property": ["Our DFT code, r²SCAN+rVV10 single point with density of states, 8 runs (11 atoms, 9×9×9 k-mesh for the density of states, spin-polarised): from 3.9 min (5×5×5 k-mesh) to 11 min (7×7×7 k-mesh) on 16 vCPUs (AMD EPYC), summing to 50 min.", "Of these, the runs added for the analysis of the shells (methods run: r²SCAN+rVV10) used 7.1 vCPU-hours.", "Of these, the runs added for the analysis of the Fermi level (methods run: r²SCAN+rVV10) used 6.1 vCPU-hours.", "A calculation may also rest on runs that weren't added for it."]}}